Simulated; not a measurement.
{"material": "amorphous B₇₉H₁₄C₇ at 1.928 g/cm³", "family": "covalent amorphous films", "design": {"base": "B", "second": "H", "second_percent": 14, "third": "C", "third_percent": 7, "fourth": null, "fourth_percent": 0, "packing": 82}, "nominal_atomic_percent": {"B": 79.0, "C": 7.0, "H": 14.0}, "method": "One cell of this glass, which learned potentials quenched from the melt and DFT then relaxed. One cell's values scatter about the glass's. Springs hindered gas molecules from forming while it was hot, and where there is Si they also hinder any O from bonding to C or H. The density is an input. So fast a quench leaves far more dangling bonds than a real film has, and the composition may really crystallise or unmix. VASP then calculated the cells in r²SCAN+rVV10 at one k-point, without spin. A cell counts as relaxed if no force is over 0.15 eV/Å. A learned potential proposes how the ions follow a strain or a field, and directions in which it slides are pinned. That can leave one cell's modulus a fifth too high. The moduli are Voigt's averages, an upper bound. Neighbours are counted within 0.4 Å of the sum of their covalent radii but not across four-membered rings, and their means are over the atoms other than hydrogen. The mean bond length averages each kind of bond's median, and leaves out bonds to hydrogen. The formation energy is from the elements' crystals and molecules, whose runs had their own cutoff and k-meshes, with no correction. The electrons' responses are plain r²SCAN's. The spectrum is of independent electrons on a finer mesh, with the empty bands raised by HSE06's shift. The index is at 633 nm, from ε∞ in a finite field, with that spectrum's dispersion. A defect's absorption can pull a cell's index below √ε∞.", "check_against_measurements": {"summary": "Against measurements on deposited films, at their measured densities, this method's mean error, and its root-mean-square error in a change, were: Young's modulus 15% high and 31% (9 cases, and 4 with no value); index 31% high and 76% (10 cases, and 7 with no value); dielectric constant κ 4% low and 23% (13 cases, and 1 with no value). Over amorphous materials of all sorts, they were 1% high and 2% for 50 bond lengths, and 1% high and 13% for 53 coordination numbers. The index did no better than predicting no change. No formation energy or thermal conductivity was compared.", "properties": {"Young's modulus": {"bar": "missed, with an error in a change of 31%, against a bar of 22% and 143% for predicting no change", "least_change_taken_as_resolved": "37%"}, "dielectric constant κ": {"bar": "missed, with an error in a change of 23%, against a bar of 15% and 40% for predicting no change", "least_change_taken_as_resolved": "27%"}, "mean bond length": {"bar": "missed, with an error in a change of 2.7% among films, against a bar of 2% and 22% for predicting no change", "least_change_taken_as_resolved": "4%"}, "mean coordination number": {"bar": "missed, with an error in a change of 13% (15% among films), against a bar of 10% and 69% for predicting no change", "least_change_taken_as_resolved": "17%"}}, "failed": {"refractive index": "an error in a change of 76%, against a bar of 3.5% and 18% for predicting no change"}}, "atoms_in_the_cell": {"B": 88, "C": 7, "H": 16}, "density_g_per_cm3": 1.928, "youngs_modulus_gpa": 228.918, "mean_coordination": 5.716, "mean_bond_length_angstrom": 1.79, "formation_energy_ev_per_atom": 0.203, "pressure_gpa": -7.416, "bulk_modulus_gpa": 118.692, "shear_modulus_gpa": 97.118, "failures": [], "structure_from_the_learned_potential": {"cubic_cell_side_angstrom": 9.675, "positions_angstrom": {"B": [[2.009, 2.945, 4.235], [5.212, 1.769, 0.998], [6.073, 0.714, 8.962], [0.21, 1.545, 1.445], [4.233, 6.888, 5.357], [6.227, 7.745, 7.346], [4.758, 7.495, 8.217], [9.338, 1.137, 7.934], [3.648, 0.825, 1.275], [6.09, 3.825, 5.713], [3.309, 2.085, 7.902], [8.648, 3.72, 4.007], [4.78, 9.262, 8.497], [4.169, 5.427, 4.151], [3.406, 9.429, 9.646], [8.509, 7.221, 0.994], [9.193, 0.51, 9.57], [1.286, 3.92, 7.35], [3.301, 6.844, 9.007], [9.421, 3.806, 6.317], [0.776, 4.288, 0.336], [0.027, 9.314, 5.37], [0.186, 2.591, 5.0], [8.807, 9.399, 6.963], [5.052, 6.297, 6.928], [3.261, 8.351, 3.26], [7.157, 8.233, 1.421], [0.71, 7.653, 4.965], [3.67, 5.429, 6.118], [7.152, 6.601, 4.085], [9.296, 8.931, 3.69], [7.772, 0.272, 8.487], [2.367, 2.667, 6.644], [8.277, 8.665, 0.008], [0.517, 7.571, 3.068], [9.396, 6.228, 2.193], [9.637, 4.633, 2.906], [4.934, 4.483, 6.97], [9.361, 7.464, 8.984], [4.546, 3.295, 8.201], [1.74, 4.329, 3.16], [4.95, 1.402, 7.714], [8.915, 0.899, 2.728], [8.186, 7.475, 2.893], [7.237, 4.714, 4.418], [1.942, 8.303, 2.114], [4.629, 3.405, 0.293], [3.253, 0.384, 8.006], [8.739, 2.848, 2.309], [5.384, 6.958, 4.051], [0.041, 6.15, 0.424], [5.45, 4.059, 4.064], [9.115, 7.437, 7.183], [1.811, 8.886, 5.87], [7.86, 8.224, 7.981], [4.287, 3.995, 5.356], [2.472, 8.035, 0.468], [5.061, 9.6, 0.603], [8.533, 2.016, 3.983], [7.92, 6.166, 5.558], [0.803, 5.288, 6.034], [3.095, 9.66, 4.433], [1.952, 1.232, 3.712], [0.554, 2.335, 6.773], [6.016, 5.495, 3.307], [2.761, 0.17, 2.619], [6.524, 5.364, 6.531], [0.637, 4.196, 4.546], [2.139, 7.026, 3.479], [0.93, 0.373, 2.605], [0.988, 0.978, 9.536], [0.732, 0.465, 6.775], [7.861, 4.48, 6.16], [2.218, 2.736, 2.457], [2.606, 1.416, 9.474], [6.171, 7.066, 5.721], [7.695, 9.214, 2.924], [1.421, 8.76, 8.764], [4.477, 7.799, 0.238], [5.823, 2.441, 9.053], [1.426, 7.011, 9.186], [0.697, 3.432, 1.757], [2.234, 5.597, 8.281], [3.022, 3.2, 9.213], [4.855, 7.961, 2.757], [2.886, 7.942, 4.909], [0.26, 0.927, 4.199], [3.367, 2.489, 1.153]], "C": [[3.157, 2.882, 5.328], [1.758, 4.186, 8.896], [2.804, 5.558, 3.174], [9.507, 6.619, 5.946], [1.982, 9.32, 7.379], [2.213, 5.283, 6.709], [5.516, 8.258, 1.41]], "H": [[5.031, 4.412, 0.782], [3.711, 1.961, 5.187], [6.754, 9.477, 3.606], [7.517, 9.544, 1.683], [5.394, 1.319, 6.618], [6.516, 2.751, 5.993], [9.324, 5.013, 9.605], [3.211, 5.63, 2.154], [6.153, 5.429, 2.129], [5.363, 3.126, 3.336], [5.928, 1.881, 1.937], [3.496, 5.604, 9.021], [4.142, 0.341, 4.881], [7.541, 1.646, 4.522], [7.774, 3.103, 1.665], [6.907, 2.94, 8.936]]}}, "structure_relaxed_by_dft": {"cubic_cell_side_angstrom": 9.675, "positions_angstrom": {"B": [[2.062, 2.909, 4.226], [5.219, 1.732, 0.993], [6.058, 0.687, 8.944], [0.44, 1.777, 1.577], [4.193, 6.845, 5.339], [6.188, 7.767, 7.293], [4.705, 7.466, 8.196], [9.154, 1.131, 7.768], [3.664, 0.786, 1.278], [6.098, 3.789, 5.788], [3.287, 2.084, 7.914], [8.618, 3.747, 3.964], [4.795, 9.205, 8.487], [4.17, 5.453, 4.13], [3.432, 9.354, 9.628], [8.542, 7.234, 0.964], [9.195, 0.424, 9.326], [1.314, 3.918, 7.392], [3.289, 6.868, 8.939], [9.407, 3.833, 6.33], [0.776, 4.362, 0.396], [0.037, 9.276, 5.383], [0.179, 2.609, 5.029], [8.793, 9.344, 6.917], [5.039, 6.29, 6.896], [3.236, 8.285, 3.206], [7.19, 8.253, 1.46], [0.811, 7.62, 4.951], [3.656, 5.418, 6.114], [7.115, 6.699, 4.165], [9.266, 8.955, 3.709], [7.69, 0.189, 8.436], [2.37, 2.679, 6.669], [8.292, 8.636, 9.645], [0.423, 7.581, 3.087], [9.413, 6.229, 2.196], [0.003, 4.673, 2.982], [4.905, 4.48, 7.003], [9.247, 7.328, 8.999], [4.511, 3.302, 8.235], [1.753, 4.334, 3.193], [4.937, 1.429, 7.742], [8.986, 0.94, 2.742], [8.149, 7.597, 2.992], [7.259, 4.725, 4.456], [1.867, 8.34, 2.062], [4.63, 3.393, 0.304], [3.332, 0.401, 7.98], [8.773, 2.827, 2.344], [5.384, 7.008, 4.045], [9.605, 6.038, 0.437], [5.466, 4.082, 4.069], [9.224, 7.433, 7.237], [1.857, 8.921, 5.835], [7.808, 8.12, 7.943], [4.328, 3.954, 5.37], [2.317, 8.037, 0.38], [5.052, 9.539, 0.607], [8.549, 2.03, 4.005], [7.984, 6.14, 5.546], [0.819, 5.294, 6.016], [3.126, 9.616, 4.388], [1.988, 1.204, 3.728], [0.469, 2.343, 6.791], [6.023, 5.504, 3.343], [2.76, 0.128, 2.595], [6.488, 5.331, 6.586], [0.634, 4.168, 4.583], [2.075, 7.01, 3.447], [0.979, 0.362, 2.609], [0.931, 1.015, 0.085], [0.73, 0.52, 6.74], [7.847, 4.524, 6.169], [2.189, 2.717, 2.455], [2.631, 1.407, 9.523], [6.075, 7.179, 5.678], [7.715, 9.327, 2.86], [1.828, 9.378, 8.869], [4.509, 7.773, 0.244], [5.812, 2.412, 9.063], [1.312, 6.89, 9.09], [0.737, 3.539, 1.839], [2.184, 5.577, 8.3], [3.02, 3.22, 9.244], [4.824, 7.934, 2.752], [2.829, 7.888, 4.878], [0.299, 0.952, 4.259], [3.367, 2.452, 1.187]], "C": [[3.182, 2.837, 5.331], [1.726, 4.15, 8.943], [2.793, 5.562, 3.158], [9.548, 6.602, 5.952], [2.009, 9.458, 7.298], [2.223, 5.181, 6.739], [5.537, 8.213, 1.408]], "H": [[5.044, 4.387, 0.811], [3.773, 1.931, 5.177], [6.743, 9.653, 3.459], [7.615, 9.532, 1.552], [5.327, 1.307, 6.629], [6.471, 2.688, 6.03], [9.189, 4.905, 0.006], [3.178, 5.626, 2.122], [6.223, 5.462, 2.168], [5.409, 3.146, 3.338], [5.963, 1.817, 1.913], [3.402, 5.605, 8.986], [4.207, 0.271, 4.784], [7.56, 1.638, 4.538], [7.833, 3.071, 1.657], [6.893, 2.917, 8.93]]}}, "run_times": ["melt and quenches on learned NEPs in LAMMPS, and an anneal on PET-MAD-S 1.6, 6 runs (110 to 114 atoms): 3,491 to 8,205 s each on 4 vCPUs (AMD EPYC, Intel Xeon).", "r²SCAN+rVV10 relaxation in VASP, 6 runs (110 to 114 atoms): 528 to 1,628 s each on 16 vCPUs (AMD EPYC, Intel Xeon).", "r²SCAN response to a field in VASP, 4 runs (110 to 114 atoms): 520 to 1,896 s each on 16 vCPUs (AMD EPYC, Intel Xeon).", "r²SCAN+rVV10 force constants in VASP, 3 runs (110 to 114 atoms): 447 to 524 s each on 16 vCPUs (AMD EPYC, Intel Xeon).", "r²SCAN+rVV10 elastic constants in VASP, 5 runs (110 to 114 atoms): 526 to 1,509 s each on 16 vCPUs (AMD EPYC, Intel Xeon).", "HSE06 levels in VASP, 4 runs (110 to 114 atoms): 58 to 161 s each on 16 vCPUs (AMD EPYC).", "r²SCAN optical spectrum in VASP, 4 runs (110 to 114 atoms): 211 to 456 s each on 16 vCPUs (AMD EPYC, Intel Xeon).", "a step, with no result: 3,295 s on 16 vCPUs (AMD EPYC).", "r²SCAN+rVV10 elastic constants in VASP, with no result: 338 s on 16 vCPUs (AMD EPYC)."]}